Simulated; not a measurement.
{"formula": "CaCu3Rh4O12", "space_group": "Im-3", "property": "phonon spectrum", "method": {"name": "harmonic phonons by finite displacements in r²SCAN", "program": "Our DFT code for the forces and phonopy 4.13 for the interpolation, with our own scripts for the force constants and sums", "known_error": "In our tests of r²SCAN, 11 of 136 crystals with a measured structure had an imaginary mode, and in 7 crystals whose lowest mode was at 20i to 73i cm⁻¹, VASP's lay within 9 cm⁻¹ of it."}, "notes": ["The force constants are from frozen waves at 3 distinct wavevectors, on a superlattice that is at least 12 Å across.", "The electrons are smeared by 0.15 eV, which weakens any anomaly that comes from the Fermi surface.", "The zone's boundary is listed only where a wave doubles the cell.", "The k-points can move a metal's low modes far: in our tests a denser mesh raised one by half in one metal, and made a large imaginary one real in another.", "The spectrum is that of this magnetic state, and weak moments that the real metal lacks could hide an instability.", "The dispersion's lines are in the reciprocal axes of the conventional cell, and run from Γ up to the wave that doubles the primitive cell. A point with * is interpolated, which is least sure for the lowest branches, and can make a real mode imaginary. A mode with * that lies below the lowest calculated one may be the interpolation's own error.", "A negative frequency is an imaginary one.", "The remaining notes are on the crystal's structure and ground state.", "The measured crystal that matches it was made under high pressure, and may be only metastable at normal pressure.", "r²SCAN binds monovalent Cu in oxides too weakly against divalent Cu and the metal, by about 0.1 eV for each Cu atom in our test against measurement. So it makes Cu₂O unstable against CuO and Cu, though the real one is stable.", "Without a U, r²SCAN can turn an insulating oxide or halide with moments into a metal.", "r²SCAN can give a metal moments that are too large, or that the real one lacks, and can choose the wrong order."], "caution": "Some of these results are doubtful; see the notes after them.", "values": {"has_imaginary_modes": true, "most_imaginary_frequency_cm-1": -87, "most_imaginary_at": "Γ", "highest_frequency_cm-1": 680, "optical_frequencies_at_gamma_cm-1": [-87, -87, -87, 133, 133, 133, 153, 153, 153, 166, 184, 184, 184, 187, 187, 222, 222, 222, 245, 245, 245, 271, 271, 271, 278, 278, 318, 318, 318, 364, 364, 364, 370, 505, 513, 513, 513, 566, 566, 588, 588, 601, 601, 601, 602, 606, 606, 606, 618, 618, 618, 650, 650, 650, 680, 680, 680], "frequencies_at_zone_boundary_cm-1": {"N": [-77, -45, -38, 94, 103, 108, 115, 134, 144, 149, 153, 158, 172, 183, 190, 197, 203, 210, 214, 216, 222, 225, 234, 237, 238, 260, 271, 287, 298, 303, 311, 314, 331, 344, 347, 372, 519, 534, 538, 549, 559, 571, 575, 580, 582, 591, 600, 602, 604, 605, 605, 613, 617, 618, 623, 625, 639, 647, 648, 670], "H": [-20, -20, -20, 121, 121, 121, 147, 147, 147, 156, 156, 156, 159, 159, 159, 165, 165, 165, 202, 202, 202, 233, 233, 250, 254, 254, 254, 284, 284, 284, 329, 329, 329, 335, 335, 371, 536, 536, 536, 557, 557, 557, 571, 571, 571, 587, 587, 587, 615, 615, 615, 623, 630, 630, 632, 646, 646, 646, 649, 649]}, "dispersion_cm-1": {"(ζ, 0, 0)": {"ζ = 0": [-87, -87, -87, 0, 0, 0, 133, 133, 133, 153, 153, 153, 166, 184, 184, 184, 187, 187, 222, 222, 222, 245, 245, 245, 271, 271, 271, 278, 278, 318, 318, 318, 364, 364, 364, 370, 505, 513, 513, 513, 566, 566, 588, 588, 601, 601, 601, 603, 606, 606, 606, 618, 618, 618, 650, 650, 650, 680, 680, 680], "ζ = 1/3*": [-94, -89, -46, 47, 54, 102, 133, 134, 141, 148, 152, 158, 166, 176, 180, 184, 185, 205, 216, 216, 225, 236, 241, 242, 260, 270, 270, 290, 300, 307, 309, 309, 346, 353, 357, 375, 521, 522, 522, 524, 570, 573, 575, 577, 581, 589, 596, 596, 599, 609, 619, 623, 626, 628, 634, 638, 648, 663, 668, 675], "ζ = 1/2*": [-86, -85, 28, 70, 81, 134, 134, 139, 142, 145, 150, 157, 163, 175, 176, 179, 183, 206, 208, 213, 228, 230, 232, 242, 258, 268, 269, 289, 297, 298, 307, 317, 339, 344, 349, 373, 531, 532, 533, 541, 558, 558, 564, 580, 582, 585, 588, 596, 606, 616, 621, 625, 625, 626, 632, 635, 646, 648, 655, 668], "ζ = 1": [-20, -20, -20, 121, 121, 121, 147, 147, 147, 156, 156, 156, 159, 159, 159, 165, 165, 165, 202, 202, 202, 233, 233, 250, 254, 254, 254, 284, 284, 284, 329, 329, 329, 335, 335, 371, 536, 536, 536, 557, 557, 557, 571, 571, 571, 587, 587, 587, 615, 615, 615, 623, 630, 630, 632, 646, 646, 646, 649, 649]}, "(ζ, ζ, 0)": {"ζ = 0": [-87, -87, -87, 0, 0, 0, 133, 133, 133, 153, 153, 153, 166, 184, 184, 184, 187, 187, 222, 222, 222, 245, 245, 245, 271, 271, 271, 278, 278, 318, 318, 318, 364, 364, 364, 370, 505, 513, 513, 513, 566, 566, 588, 588, 601, 601, 601, 603, 606, 606, 606, 618, 618, 618, 650, 650, 650, 680, 680, 680], "ζ = 5/24*": [-91, -77, -74, 46, 48, 91, 131, 136, 137, 151, 151, 155, 170, 178, 181, 181, 192, 195, 219, 223, 224, 237, 240, 244, 266, 267, 270, 289, 293, 308, 310, 313, 346, 357, 359, 375, 514, 518, 520, 525, 570, 573, 575, 584, 585, 592, 596, 597, 607, 610, 614, 614, 617, 628, 640, 642, 644, 669, 671, 675], "ζ = 1/4*": [-91, -72, -69, 55, 56, 109, 128, 137, 137, 149, 151, 156, 168, 177, 180, 182, 195, 198, 218, 223, 224, 236, 239, 244, 263, 265, 271, 292, 297, 304, 307, 312, 342, 354, 357, 375, 515, 521, 524, 531, 565, 576, 577, 582, 584, 590, 595, 596, 607, 609, 614, 614, 617, 631, 636, 638, 641, 665, 667, 674], "ζ = 1/2": [-77, -45, -38, 94, 103, 108, 115, 134, 144, 149, 153, 158, 172, 183, 190, 197, 203, 210, 214, 216, 222, 225, 234, 237, 238, 260, 271, 287, 298, 303, 311, 314, 331, 344, 347, 372, 519, 534, 538, 549, 559, 571, 575, 580, 582, 591, 600, 602, 604, 605, 605, 613, 617, 618, 623, 625, 639, 647, 648, 670]}, "(ζ, ζ, ζ)": {"ζ = 0": [-87, -87, -87, 0, 0, 0, 133, 133, 133, 153, 153, 153, 166, 184, 184, 184, 187, 187, 222, 222, 222, 245, 245, 245, 271, 271, 271, 278, 278, 318, 318, 318, 364, 364, 364, 370, 505, 513, 513, 513, 566, 566, 588, 588, 601, 601, 601, 603, 606, 606, 606, 618, 618, 618, 650, 650, 650, 680, 680, 680], "ζ = 1/2*": [-28, -28, -28, 117, 117, 121, 121, 121, 140, 140, 140, 164, 164, 164, 185, 220, 220, 220, 225, 227, 227, 232, 232, 232, 246, 246, 246, 296, 296, 296, 321, 321, 321, 339, 339, 366, 535, 535, 535, 566, 566, 567, 574, 574, 574, 586, 586, 586, 611, 611, 611, 615, 615, 615, 626, 626, 626, 630, 653, 653], "ζ = 1": [-20, -20, -20, 121, 121, 121, 147, 147, 147, 156, 156, 156, 159, 159, 159, 165, 165, 165, 202, 202, 202, 233, 233, 250, 254, 254, 254, 284, 284, 284, 329, 329, 329, 335, 335, 371, 536, 536, 536, 557, 557, 557, 571, 571, 571, 587, 587, 587, 615, 615, 615, 623, 630, 630, 632, 646, 646, 646, 649, 649]}}, "density_of_states": {"bin_width_cm-1": 40, "percent_of_modes": [0, 1, 3, 10, 9, 10, 7, 7, 6, 2, 0, 0, 1, 8, 11, 15, 6], "percent_imaginary": 4.7}, "mean_frequency_cm-1": null, "zero_point_energy_meV_per_atom": null, "vibrational_entropy_J_per_K_mol_atoms": null, "isochoric_heat_capacity_J_per_K_mol_atoms": null}, "structure": {"cell": {"a": 7.387}, "sites": [["Ca", "2a", 0, 0, 0], ["Cu", "6b", 0, 0.5, 0.5], ["Rh", "8c", 0.25, 0.25, 0.25], ["O", "24g", 0, 0.1672, 0.3108]], "relaxed_in": "r²SCAN", "starting_structure": "a measured one from the Crystallography Open Database"}, "ground_state": {"method": "r²SCAN", "program": "our DFT code", "energy_above_hull_meV_per_atom": 9, "magnetic_order": "ferromagnetic"}, "notes_on_the_results": {"notes": ["The imaginary modes weren't calculated again with more k-points, although too few can make one where the bands are steep.", "There are imaginary modes at 3 of the 3 wavevectors that were calculated. The lowest calculated mode is 87i cm⁻¹ at Γ. It has 100% of its kinetic energy on O. O moves furthest. So in r²SCAN the crystal would distort at 0 K, but that functional can invent such a mode in a magnetic metal. In our test it gave a stable ferromagnet (hcp Co) a mode of about 250i cm⁻¹ in two codes, where PBEsol has a real one at 266 cm⁻¹.", "The sums over the modes don't count as values, since they need every mode to be real. With every imaginary mode, which is 4.7% of all, taken as a real one of the same size, the sums over the zone give a mean frequency of 363 cm⁻¹, a zero-point energy of 67.6 meV per atom, and at 298 K an entropy of 19.8 and a heat capacity of 18.8 J/(K·mol of atoms). The lowest gap in the spectrum runs from 375 to 505 cm⁻¹.", "It's calculated as a metal, without LO–TO splitting, so if the real crystal has a gap, the top of each band of modes may be too low.", "The forces are those of its calculated ferromagnetic order at 0 K.", "The remaining notes are on the crystal's structure and ground state.", "The Rh ions lie on a symmetry axis and, by a rough count from the net moment, may have their d level partly filled. Uniform strains that split it led to no clearly lower state, but no run started from a Jahn–Teller distortion that alternates from ion to ion. So r²SCAN could have missed a gap that needs such a distortion, or an order of the orbitals or charges."]}, "run_times": {"this_property": ["Our DFT code, r²SCAN single point, 29 runs (spin-polarised): from 18 s (20 atoms, 8×8×8 k-mesh) to 6.4 min (40 atoms, 256 k-points) on 16 vCPUs (AMD EPYC), summing to 1.9 h.", "phonopy, phonon spectrum and thermal properties from given force constants (20 atoms): 3 s on 4 vCPUs (AMD EPYC).", "phonopy, phonon density of states from given force constants (20 atoms): 2 s on 4 vCPUs (AMD EPYC).", "phonopy, phonon dispersion from given force constants (20 atoms): 2 s on 4 vCPUs (AMD EPYC).", "Together these used 31 vCPU-hours."]}}